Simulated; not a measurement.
{"formula": "Ca4Cu2Au5", "space_group": "P2/m", "property": "plasma frequency and Fermi velocity", "method": {"name": "r²SCAN", "program": "The DFT code and BoltzTraP2 26.3.1", "known_error": "In our tests on 28 metals, its plasma frequencies missed the measured ones by 13% in the median and were mostly too high, most of all in the magnets Fe and FeSn, at 1.7 and 2.6 times the measured."}, "notes": ["BoltzTraP2 interpolated the bands from 4752 irreducible k-points. The sums over the Fermi surface are at 300 K, without spin–orbit coupling. The plasma frequency is Drude's, unscreened. All electrons are taken to have one mean free path λ, which isn't calculated. Correlations that make electrons heavier are left out."], "values": {"plasma_frequency_eV": 4.34, "rms_fermi_velocity_1e5_m_per_s": 6.98, "resistivity_times_mean_free_path_1e-16_ohm_m2": 19.6, "lowest_plasma_frequency_eV": 4.0, "highest_plasma_frequency_eV": 4.59, "resistivity_times_mean_free_path_along_best_axis_1e-16_ohm_m2": 17.5, "resistivity_times_mean_free_path_along_worst_axis_1e-16_ohm_m2": 21.3}, "structure": {"cell": {"a": 7.206, "b": 4.004, "c": 8.363, "beta": 90.58}, "sites": [["Ca", "2m", 0.2441, 0, 0.6098], ["Ca", "2m", 0.2812, 0, 0.1309], ["Cu", "2n", 0.425, 0.5, 0.3753], ["Au", "1b", 0, 0.5, 0], ["Au", "2n", 0.072, 0.5, 0.3418], ["Au", "2n", 0.366, 0.5, 0.8671]], "relaxed_in": "r²SCAN", "starting_structure": "a calculated one from the Alexandria database"}, "ground_state": {"method": "r²SCAN", "program": "dft", "energy_above_hull_meV_per_atom": 70, "magnetic_order": "none"}, "notes_on_the_results": {"notes": ["The plasma frequency is 4.59 eV at 23° from [10−1], 4.40 along b and 4.00 at 14° from [101], with a root mean square of 4.34. On their own k-mesh, these sums have 0.32 states per eV and atom at the Fermi level.", "The resistivity times λ is 17.5 × 10⁻¹⁶ Ω m² at 17° from [10−1], 20.3 along b and 21.3 at 9° from [101], with a harmonic mean of 19.6."]}, "run_times": {"this_property": ["r²SCAN single point with band energies, 15 runs (11 atoms, 192 k-points): from 13 s (bands at 320 k-points) to 87 s (bands at 792 k-points) on 16 vCPUs, summing to 10 min.", "BoltzTraP2, band interpolation and Boltzmann transport, 4 runs (11 atoms, 7 bands): from 7 s (95 irreducible k-points) to 21 s (1,700 irreducible k-points) on 4 vCPUs (Intel Xeon), summing to 47 s.", "BoltzTraP2, band interpolation and Boltzmann transport (11 atoms, 7 bands, 4,752 irreducible k-points): 96 s on 32 vCPUs (AMD EPYC).", "Together these used 3.6 vCPU-hours."]}}